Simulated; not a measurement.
{"formula": "La4GeCBi", "space_group": "Cmcm", "property": "relaxed structure and formation energy", "method": {"name": "r²SCAN", "program": "dft", "known_error": "On alloys and other crystals with few anions or none in our tests, it missed measured formation enthalpies by 0.05 eV per atom and volumes by 1.5% on average. Its competing phases and elements may have used any of our builds. Put on one zero, their energies agreed within 0.13 meV per atom in nine of ten, but about one magnetic run in fifty ended in another state."}, "notes": ["A learned potential took the relaxation's first steps, and DFT finished it. No distortion of lower symmetry was looked for, except any that an order of spins or orbitals brings, so the crystal may be unstable against one.", "The values with spin–orbit coupling rest on a further run, with no atom moved and the spins started along c. All the others leave it out.", "The hull is built from a list of measured and predicted phases of these elements, in the same method. Most of those were relaxed by a learned potential and then loosely by DFT, which in a few left the potential's cell as it was.", "Without spin–orbit coupling, which lowers free atoms of Tl, Pb, Bi and Po, the cohesive energy is too high.", "The states at the Fermi level are averaged over about 0.1 eV.", "A label such as La1 counts that element's sites, in the structure's order.", "Our list of phases has no other structure of this formula, so none was compared."], "caution": "Some of these results are doubtful; see the notes after them.", "values": {"formation_energy_eV_per_atom": -0.72, "energy_above_hull_meV_per_atom": 89, "cohesive_energy_eV_per_atom": 4.93, "band_gap_eV": 0.0, "states_at_fermi_level_per_eV_per_atom": 0.48, "unenhanced_sommerfeld_coefficient_mJ_per_K2_per_mol_of_atoms": 1.13, "density_g_per_cm3": 6.59, "volume_Å3_per_atom": 30.57, "magnetic_order": "ferromagnetic", "kind_of_order_is_decided_in_this_method": false, "net_moment_μB_per_formula_unit": 0.37, "formation_energy_with_spin_orbit_eV_per_atom": -0.713, "band_gap_with_spin_orbit_eV": 0.0, "states_at_fermi_level_with_spin_orbit_per_eV_per_atom": 0.48, "dimensions_of_bonding": 3, "is_polar": false, "nearest_neighbours_Å": {"La–C": 2.38, "La–Ge": 3.1, "La–Bi": 3.34}, "neighbours": {"La1": "3 Ge (1 at 3.10 and 2 at 3.64 Å), 1 C at 3.45 Å, 2 Bi at 3.62 Å and 4 La at 3.97 Å", "La2": "1 C at 2.38 Å, 3 Bi (1 at 3.34 and 2 at 3.58 Å), 2 Ge at 3.58 Å and 4 La at 3.72 Å", "La3": "2 C at 2.54 Å (180° apart), 2 Ge at 3.41 Å, 2 Bi at 3.46 Å and 8 La at 3.55 to 3.97 Å", "Ge": "9 La at 3.10 to 3.64 Å", "C": "6 La (1 at 2.38, 4 at 2.54 and 1 at 3.45 Å) [CLa₅ square pyramid]", "Bi": "9 La at 3.34 to 3.62 Å"}, "lowest_mixture_of_other_formulas": [{"formula": "La5GeBi2", "space_group": "Pnma", "share_of_atoms": 0.533, "formation_energy_eV_per_atom": -0.986, "structure_is_by_analogy": true}, {"formula": "La5Ge2C2", "space_group": "Pbam", "share_of_atoms": 0.343, "formation_energy_eV_per_atom": -0.655}, {"formula": "La4C7", "space_group": "P2_1/c", "share_of_atoms": 0.105, "formation_energy_eV_per_atom": -0.325, "structure_is_by_analogy": true}, {"formula": "LaBi", "space_group": "Fm-3m", "share_of_atoms": 0.019, "formation_energy_eV_per_atom": -1.312, "structure_is_from": "the Materials Project"}], "energy_above_that_mixture_meV_per_atom": 89}, "structure": {"cell": {"a": 7.1, "b": 16.947, "c": 7.114}, "sites": [["La", "4c", 0, 0.0686, 0.25], ["La", "4c", 0, 0.4122, 0.25], ["La", "8d", 0.25, 0.25, 0], ["Ge", "4c", 0, 0.8857, 0.25], ["C", "4c", 0, 0.272, 0.25], ["Bi", "4c", 0, 0.6092, 0.25]], "relaxed_in": "r²SCAN", "before_relaxation": {"source": "a calculated one from the Alexandria database", "space_group": "Cmcm", "cell": {"a": 7.111, "b": 16.912, "c": 7.12}, "sites": [["La", "4c", 0, 0.0702, 0.25], ["La", "4c", 0, 0.412, 0.25], ["La", "8d", 0.25, 0.25, 0], ["Ge", "4c", 0, 0.8855, 0.25], ["C", "4c", 0, 0.2709, 0.25], ["Bi", "4c", 0, 0.6089, 0.25]]}}, "notes_on_the_results": {"notes": ["The formation energy is relative to double hcp La, diamond Ge, graphite and rhombohedral Bi.", "The magnetic order is undecided, since a rougher run with opposed spins, which are slight within the atomic spheres, ended near or below parallel spins and wasn't followed up. DFT often gives a metal weak moments that the real one lacks, so this one's may not be real."]}, "run_times": {"relaxation_and_ground_state": ["The learned potential PET-MAD, first guess at the structure, which DFT may not use (14 atoms): 18 s on 4 vCPUs (AMD EPYC).", "r²SCAN single point, 2 runs (14 atoms): 37 s (90 k-points, light settings) and 56 s (24 k-points, spin-polarised) on 4 vCPUs (Intel Xeon).", "r²SCAN single point, 11 runs: from 14 s (14 atoms, 90 k-points, spin-polarised, light settings) to 66 s (28 atoms, 72 k-points, spin-polarised, light settings) on 16 vCPUs (Intel Xeon), summing to 7.1 min.", "r²SCAN relaxation (14 atoms, 120 k-points, spin-polarised, 5 steps): 57 s on 16 vCPUs (Intel Xeon).", "r²SCAN single point with band energies (14 atoms, 200 k-points, bands at 110 k-points, spin-polarised): 74 s on 16 vCPUs (Intel Xeon).", "r²SCAN single point with density of states (14 atoms, 48 k-points, 384-point k-mesh for the density of states, spin-polarised): 34 s on 16 vCPUs (Intel Xeon).", "r²SCAN+SOC single point with density of states (14 atoms, 48 k-points, 384-point k-mesh for the density of states): 2.2 min on 16 vCPUs (Intel Xeon).", "Together these used 3.3 vCPU-hours."]}}